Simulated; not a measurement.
{"formula": "CeMnPuO6", "space_group": "P4_2nm", "property": "magnetic ground state among collinear orders", "method": {"name": "r²SCAN+U (U = 1 eV on Ce, 1.7 eV on Mn and 1 eV on Pu)", "program": "dft", "known_error": "On oxides and halides with a U in our tests, it told rightly whether a magnet has a net moment or is an antiferromagnet in 158 of 184, missed measured ordered moments by 0.3 μB on average, and gave an order to 10 of 11 that really have none."}, "notes": ["The moments are spins alone, and a site's is that within a sphere whose radius is about 0.4 of its atom's shortest bond.", "A label such as O1 counts that element's sites, in the structure's order.", "The values with spin–orbit coupling rest on a further run, with no atom moved and the spins started along c. All the others leave it out. A small change in an actinide's spin doesn't show that the coupling matters little.", "The moments on plutonium are the spins alone, without the orbital moment, which opposes the spin and is usually as large or larger. The real moments on plutonium, and their order, may be quite different, or they may vanish.", "In our tests on oxides, the gap in r²SCAN with a U missed measured ones by 0.5 eV on average, and was about as often too wide as too narrow."], "caution": "Some of these results are doubtful; see the notes after them.", "structure": {"cell": {"a": 5.055, "c": 9.795}, "sites": [["Ce", "2a", 0, 0, 0], ["Mn", "2a", 0, 0, 0.3275], ["Pu", "2a", 0, 0, 0.6575], ["O", "4c", 0.1771, 0.1771, 0.4809], ["O", "4c", 0.1881, 0.1881, 0.8159], ["O", "4c", 0.1848, 0.1848, 0.1781]], "relaxed_in": "r²SCAN+U (U = 1 eV on Ce, 1.7 eV on Mn and 1 eV on Pu)", "starting_structure": "a calculated one from the Alexandria database"}, "values": {"magnetic_order": "ferromagnetic", "kind_of_order_is_decided_in_this_method": true, "net_moment_μB_per_formula_unit": 7.0, "magnetisation_T": 0.65, "site_moments_μB": {"Ce": 0.07, "Mn": 3.38, "Pu": 2.81, "O1": -0.09, "O2": [-0.04, -0.07], "O3": -0.04}, "with_spin_orbit": {"sizes_of_spin_moments_μB": {"Mn": 3.38, "Pu": 2.59}, "net_spin_moment_μB_per_formula_unit": 6.84}, "without_it_on_the_same_k_points": {"sizes_of_spin_moments_μB": {"Mn": 3.38, "Pu": 2.81}, "net_spin_moment_μB_per_formula_unit": 7.0}, "list_of_orders": [{"order": "parallel spins", "energy_meV_per_magnetic_atom": 0}, {"order": "spins opposed in none of the Mn–Pu pairs at 3.23 Å, half at 3.94 Å and all of the Mn–Mn pairs at 5.05 Å", "energy_meV_per_magnetic_atom": 4.6}, {"order": "spins opposed in none of the Mn–Pu pairs at 3.23 Å, 1/4 at 3.94 Å and half of the Mn–Mn pairs at 5.05 Å", "energy_meV_per_magnetic_atom": 4.8}, {"order": "spins opposed in all of the Mn–Pu pairs at 3.23 Å, none at 3.94 Å and none of the Mn–Mn pairs at 5.05 Å", "energy_meV_per_magnetic_atom": 15.5}, {"order": "Mn opposed to Pu (spins opposed in all of the Mn–Pu pairs at 3.23 Å, all at 3.94 Å and none of the Mn–Mn pairs at 5.05 Å)", "energy_meV_per_magnetic_atom": 29}]}, "ground_state": {"method": "r²SCAN+U", "program": "dft", "energy_above_hull_meV_per_atom": 224}, "notes_on_the_results": {"notes": ["By their coarse meshes of k-points, the list's energies can be several meV off.", "This is the lowest state found from 20 collinear starts. The list's distances and energies, per Mn or Pu atom, are from rougher runs with fewer k-points, on the structure relaxed from parallel spins. With the two compared states relaxed and with the full k-points, the best other state of short period (spins opposed in none of the Mn–Pu pairs at 3.23 Å, half at 3.94 Å and half of Mn–Mn at 5.05 Å) lies 7.7 meV per Mn or Pu atom higher. An order that turns over less often, as with two layers up and two down, or unevenly, as with one spin in four, lies closer to parallel spins, at +3.1 meV per Mn or Pu atom with the full k-points, but isn't counted as the best other state. At least one more order whose period is longer than the shortest in its direction lies closer too, and isn't counted either. The gap depends on the magnetic order: on the k-points of the final runs in r²SCAN+U, an order with opposed spins at +7.7 meV per Mn or Pu atom has a gap about 0.4 eV wider than the given order's. The list leaves out further states, from +9.0 up.", "An order of the f orbitals strains the crystal by up to 0.4% and shifts atoms by up to 0.02 Å, which is averaged out in the structure that is given. Before that averaging, Pu has 6 O at 2.04 to 2.26 Å; Mn has 6 O at 1.95 to 2.25 Å.", "The electrons with a U may settle in several states, and this is the lowest that a search found in this cell. The orbitals with a U have less symmetry than the starting structure, and the atoms were free to follow."]}}